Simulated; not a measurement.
{"series": "Core levels after adsorption of MeOH on monoclinic ZrO₂(-111)", "what_changes": "how the surface is ended", "about": "These values are gathered from the members' own records, and the series may have further members that aren't given here. A pair of members is compared in the methods that have both. The methods disagree on it if two put it in opposite orders, each by more than any stated margin, and it's otherwise too close to tell if one is within that margin. Signs are counted likewise. A percentage is null where the mean size is within the margin. Agreement between methods doesn't show that they're right.", "quantities": [{"quantity": "O 1s binding energy from the clean face's vacuum level, in eV", "methods_and_checks": ["Plane-wave PAW DFT in VASP 6.6.1, as the difference of total energies with and without a core hole, corrected on a surface for the hole's periodic images. Each functional takes the same structure, which r²SCAN+rVV10 in our DFT code relaxed, mostly from a learned potential's proposal. Each element's binding energies are tied to one measured line, so the functionals' agreement on their size shows little, and it's their changes between members that test them. The runs have a frozen core, and on our test molecules r²SCAN's 2p shifts of Al, Si, P and S were on average 6 to 7% larger than all-electron PySCF's, by up to 0.6 eV, and some metals' were off by as large a share or more. A small shift whose initial- and final-state parts nearly cancel can be off by a larger one. A member with unlike atoms of an element gives the sort that its note names. Unless the quantity names an element, that atom can be of another element from one member to the next, as the one that binds comes first. Outside metals each face has its own zero, its vacuum level, so a change of binding energy between faces includes that of their potentials, and spectra wouldn't show it as it stands. Members can differ in their site and coverage, and their own records have the known errors."], "members": [{"member": "bare monoclinic ZrO₂(-111)", "note": "1s of O in MeOH, bonded to H and C, and to Zr of the surface; its sort is unchecked against measurements", "r²SCAN": 537.79, "HSE06": 537.79, "PBEsol": 537.84}, {"member": "hydroxylated monoclinic ZrO₂(-111), with 4.5 bridging OH per nm²", "note": "1s of O in MeOH, bonded to H and C, and to Zr of the surface; its sort is unchecked against measurements", "r²SCAN": 537.35, "HSE06": 537.34, "PBEsol": 537.39}], "agreement": {"margin": 0.1, "all methods": {"on_each_member's_sign": {"agree": 2, "disagree": 0}, "on_each_pair's_order": {"agree": 1, "disagree": 0}}, "HSE06 against r²SCAN": {"on_each_member's_sign": {"agree": 2, "disagree": 0}, "on_each_pair's_order": {"agree": 1, "disagree": 0}, "mean_difference": -0.005, "mean_absolute_difference_as_percent_of_the_mean_size": 0.0, "mean_absolute_difference_in_changes_between_members_as_percent_of_their_mean_size": 2.3}, "PBEsol against r²SCAN": {"on_each_member's_sign": {"agree": 2, "disagree": 0}, "on_each_pair's_order": {"agree": 1, "disagree": 0}, "mean_difference": 0.045, "mean_absolute_difference_as_percent_of_the_mean_size": 0.0, "mean_absolute_difference_in_changes_between_members_as_percent_of_their_mean_size": 2.3}}}, {"quantity": "shift from free MeOH's O bonded to H and C, in eV", "methods_and_checks": ["Plane-wave PAW DFT in VASP 6.6.1, as the difference of total energies with and without a core hole, corrected on a surface for the hole's periodic images. Each functional takes the same structure, which r²SCAN+rVV10 in our DFT code relaxed, mostly from a learned potential's proposal. Each element's binding energies are tied to one measured line, so the functionals' agreement on their size shows little, and it's their changes between members that test them. The runs have a frozen core, and on our test molecules r²SCAN's 2p shifts of Al, Si, P and S were on average 6 to 7% larger than all-electron PySCF's, by up to 0.6 eV, and some metals' were off by as large a share or more. A small shift whose initial- and final-state parts nearly cancel can be off by a larger one. A member with unlike atoms of an element gives the sort that its note names. Unless the quantity names an element, that atom can be of another element from one member to the next, as the one that binds comes first. Outside metals each face has its own zero, its vacuum level, so a change of binding energy between faces includes that of their potentials, and spectra wouldn't show it as it stands. Members can differ in their site and coverage, and their own records have the known errors."], "members": [{"member": "bare monoclinic ZrO₂(-111)", "note": "1s of O in MeOH, bonded to H and C, and to Zr of the surface; counted from free MeOH's O bonded to H and C; its sort is unchecked against measurements", "r²SCAN": -1.31, "HSE06": -1.31, "PBEsol": -1.34}, {"member": "hydroxylated monoclinic ZrO₂(-111), with 4.5 bridging OH per nm²", "note": "1s of O in MeOH, bonded to H and C, and to Zr of the surface; counted from free MeOH's O bonded to H and C; its sort is unchecked against measurements", "r²SCAN": -1.75, "HSE06": -1.76, "PBEsol": -1.79}], "agreement": {"margin": 0.1, "all methods": {"on_each_member's_sign": {"agree": 2, "disagree": 0}, "on_each_pair's_order": {"agree": 1, "disagree": 0}}, "HSE06 against r²SCAN": {"on_each_member's_sign": {"agree": 2, "disagree": 0}, "on_each_pair's_order": {"agree": 1, "disagree": 0}, "mean_difference": -0.005, "mean_absolute_difference_as_percent_of_the_mean_size": 0.3, "mean_absolute_difference_in_changes_between_members_as_percent_of_their_mean_size": 2.3}, "PBEsol against r²SCAN": {"on_each_member's_sign": {"agree": 2, "disagree": 0}, "on_each_pair's_order": {"agree": 1, "disagree": 0}, "mean_difference": -0.035, "mean_absolute_difference_as_percent_of_the_mean_size": 2.3, "mean_absolute_difference_in_changes_between_members_as_percent_of_their_mean_size": 2.3}}}, {"quantity": "C 1s binding energy from the clean face's vacuum level, in eV", "methods_and_checks": ["Plane-wave PAW DFT in VASP 6.6.1, as the difference of total energies with and without a core hole, corrected on a surface for the hole's periodic images. Each functional takes the same structure, which r²SCAN+rVV10 in our DFT code relaxed, mostly from a learned potential's proposal. Each element's binding energies are tied to one measured line, so the functionals' agreement on their size shows little, and it's their changes between members that test them. The runs have a frozen core, and on our test molecules r²SCAN's 2p shifts of Al, Si, P and S were on average 6 to 7% larger than all-electron PySCF's, by up to 0.6 eV, and some metals' were off by as large a share or more. A small shift whose initial- and final-state parts nearly cancel can be off by a larger one. A member with unlike atoms of an element gives the sort that its note names. Unless the quantity names an element, that atom can be of another element from one member to the next, as the one that binds comes first. Outside metals each face has its own zero, its vacuum level, so a change of binding energy between faces includes that of their potentials, and spectra wouldn't show it as it stands. Members can differ in their site and coverage, and their own records have the known errors."], "members": [{"member": "bare monoclinic ZrO₂(-111)", "note": "1s of C in MeOH, bonded to 3 H and O; its sort is unchecked against measurements", "r²SCAN": 291.71, "HSE06": 291.76, "PBEsol": 291.62}, {"member": "hydroxylated monoclinic ZrO₂(-111), with 4.5 bridging OH per nm²", "note": "1s of C in MeOH, bonded to 3 H and O; its sort is unchecked against measurements", "r²SCAN": 291.26, "HSE06": 291.29, "PBEsol": 291.16}], "agreement": {"margin": 0.1, "all methods": {"on_each_member's_sign": {"agree": 2, "disagree": 0}, "on_each_pair's_order": {"agree": 1, "disagree": 0}}, "HSE06 against r²SCAN": {"on_each_member's_sign": {"agree": 2, "disagree": 0}, "on_each_pair's_order": {"agree": 1, "disagree": 0}, "mean_difference": 0.04, "mean_absolute_difference_as_percent_of_the_mean_size": 0.0, "mean_absolute_difference_in_changes_between_members_as_percent_of_their_mean_size": 4.4}, "PBEsol against r²SCAN": {"on_each_member's_sign": {"agree": 2, "disagree": 0}, "on_each_pair's_order": {"agree": 1, "disagree": 0}, "mean_difference": -0.095, "mean_absolute_difference_as_percent_of_the_mean_size": 0.0, "mean_absolute_difference_in_changes_between_members_as_percent_of_their_mean_size": 2.2}}}, {"quantity": "shift from free MeOH's C bonded to 3 H and O, in eV", "methods_and_checks": ["Plane-wave PAW DFT in VASP 6.6.1, as the difference of total energies with and without a core hole, corrected on a surface for the hole's periodic images. Each functional takes the same structure, which r²SCAN+rVV10 in our DFT code relaxed, mostly from a learned potential's proposal. Each element's binding energies are tied to one measured line, so the functionals' agreement on their size shows little, and it's their changes between members that test them. The runs have a frozen core, and on our test molecules r²SCAN's 2p shifts of Al, Si, P and S were on average 6 to 7% larger than all-electron PySCF's, by up to 0.6 eV, and some metals' were off by as large a share or more. A small shift whose initial- and final-state parts nearly cancel can be off by a larger one. A member with unlike atoms of an element gives the sort that its note names. Unless the quantity names an element, that atom can be of another element from one member to the next, as the one that binds comes first. Outside metals each face has its own zero, its vacuum level, so a change of binding energy between faces includes that of their potentials, and spectra wouldn't show it as it stands. Members can differ in their site and coverage, and their own records have the known errors."], "members": [{"member": "bare monoclinic ZrO₂(-111)", "note": "1s of C in MeOH, bonded to 3 H and O; counted from free MeOH's C bonded to 3 H and O; its sort is unchecked against measurements", "r²SCAN": -0.8, "HSE06": -0.76, "PBEsol": -0.86}, {"member": "hydroxylated monoclinic ZrO₂(-111), with 4.5 bridging OH per nm²", "note": "1s of C in MeOH, bonded to 3 H and O; counted from free MeOH's C bonded to 3 H and O; its sort is unchecked against measurements", "r²SCAN": -1.24, "HSE06": -1.23, "PBEsol": -1.32}], "agreement": {"margin": 0.1, "all methods": {"on_each_member's_sign": {"agree": 2, "disagree": 0}, "on_each_pair's_order": {"agree": 1, "disagree": 0}}, "HSE06 against r²SCAN": {"on_each_member's_sign": {"agree": 2, "disagree": 0}, "on_each_pair's_order": {"agree": 1, "disagree": 0}, "mean_difference": 0.025, "mean_absolute_difference_as_percent_of_the_mean_size": 2.5, "mean_absolute_difference_in_changes_between_members_as_percent_of_their_mean_size": 6.8}, "PBEsol against r²SCAN": {"on_each_member's_sign": {"agree": 2, "disagree": 0}, "on_each_pair's_order": {"agree": 1, "disagree": 0}, "mean_difference": -0.07, "mean_absolute_difference_as_percent_of_the_mean_size": 6.9, "mean_absolute_difference_in_changes_between_members_as_percent_of_their_mean_size": 4.5}}}, {"quantity": "shift from the substrate's own line, of a surface atom that the species has changed, in eV", "methods_and_checks": ["Plane-wave PAW DFT in VASP 6.6.1, as the difference of total energies with and without a core hole, corrected on a surface for the hole's periodic images. Each functional takes the same structure, which r²SCAN+rVV10 in our DFT code relaxed, mostly from a learned potential's proposal. Each element's binding energies are tied to one measured line, so the functionals' agreement on their size shows little, and it's their changes between members that test them. The runs have a frozen core, and on our test molecules r²SCAN's 2p shifts of Al, Si, P and S were on average 6 to 7% larger than all-electron PySCF's, by up to 0.6 eV, and some metals' were off by as large a share or more. A small shift whose initial- and final-state parts nearly cancel can be off by a larger one. A member with unlike atoms of an element gives the sort that its note names. Unless the quantity names an element, that atom can be of another element from one member to the next, as the one that binds comes first. Outside metals each face has its own zero, its vacuum level, so a change of binding energy between faces includes that of their potentials, and spectra wouldn't show it as it stands. Members can differ in their site and coverage, and their own records have the known errors."], "members": [{"member": "bare monoclinic ZrO₂(-111)", "note": "3d5/2 of surface Zr bonded to 6 O, and to O of the species; its sort is unchecked against measurements", "r²SCAN": 0.06, "HSE06": 0.08, "PBEsol": 0.04}, {"member": "hydroxylated monoclinic ZrO₂(-111), with 4.5 bridging OH per nm²", "note": "3d5/2 of surface Zr bonded to 6 O, and to O of the species; its sort is unchecked against measurements", "r²SCAN": 0.05, "HSE06": 0.07, "PBEsol": 0.05}], "agreement": {"margin": 0.1, "all methods": {"on_each_member's_sign": {"agree": 0, "disagree": 0, "too_close_to_tell": 2}, "on_each_pair's_order": {"agree": 0, "disagree": 0, "too_close_to_tell": 1}}, "HSE06 against r²SCAN": {"on_each_member's_sign": {"agree": 0, "disagree": 0, "too_close_to_tell": 2}, "on_each_pair's_order": {"agree": 0, "disagree": 0, "too_close_to_tell": 1}, "mean_difference": 0.02, "mean_absolute_difference_as_percent_of_the_mean_size": null, "mean_absolute_difference_in_changes_between_members_as_percent_of_their_mean_size": null}, "PBEsol against r²SCAN": {"on_each_member's_sign": {"agree": 0, "disagree": 0, "too_close_to_tell": 2}, "on_each_pair's_order": {"agree": 0, "disagree": 0, "too_close_to_tell": 1}, "mean_difference": -0.01, "mean_absolute_difference_as_percent_of_the_mean_size": null, "mean_absolute_difference_in_changes_between_members_as_percent_of_their_mean_size": null}}}]}